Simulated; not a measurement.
{"formula": "La2Co2Ga2N", "space_group": "C2/m", "property": "magnetic ground state among collinear orders", "method": {"name": "r²SCAN", "program": "dft", "known_error": "On metals of V to Ni other than oxides and halides in our tests, it told rightly whether a magnet has a net moment or is an antiferromagnet in 82 of 96, made strong magnets' net moments 14% too large on average, and gave moments to 13 of 22 that have no magnetic order. Its competing phases and elements may have used any of our builds. Put on one zero, their energies agreed within 0.13 meV per atom in nine of ten, but about one magnetic run in fifty ended in another state."}, "notes": ["The moments are spins alone, and a site's is that within a sphere whose radius is about 0.4 of its atom's shortest bond.", "Plain r²SCAN's moments in the antiferromagnetic metals that we tested were about right where the measured ones are large, but 1 to 2 μB too high where those are about 2 μB or less. Plain r²SCAN also gives moments, small or large, to many metals that have no magnetic order.", "r²SCAN puts the magnetic metals Cr, Fe and Co too low in energy beside many of their compounds, so this crystal's energy above the hull may be too high."], "caution": "Some of these results are doubtful; see the notes after them.", "structure": {"cell": {"a": 11.436, "b": 4.063, "c": 7.225, "beta": 129.48}, "sites": [["La", "4i", 0.4497, 0, 0.1794], ["Co", "4i", 0.1882, 0, 0.2931], ["Ga", "4i", 0.1759, 0, 0.6162], ["N", "2a", 0, 0, 0]], "relaxed_in": "r²SCAN", "starting_structure": "a calculated one from the Alexandria database"}, "values": {"magnetic_order": "antiferromagnetic", "kind_of_order_is_decided_in_this_method": true, "net_moment_μB_per_formula_unit": 0.0, "site_moments_μB": {"Co": [1.26, -1.26], "N": [0.14, -0.14]}, "list_of_orders": [{"order": "parallel spins", "energy_meV_per_magnetic_atom": 0}, {"order": "spins opposed in none of the Co–Co pairs at 3.24 Å, none at 3.58 Å, half at 5.44 Å and all at 5.65 Å", "energy_meV_per_magnetic_atom": 7.2}, {"order": "the ground state's order (spins opposed in half of the Co–Co pairs at 3.24 Å, none at 3.58 Å, 3/4 at 5.44 Å and none at 5.65 Å)", "energy_meV_per_magnetic_atom": 15.3}, {"order": "spins opposed in half of the Co–Co pairs at 3.24 Å, none at 3.58 Å, 3/4 at 5.44 Å and all at 5.65 Å", "energy_meV_per_magnetic_atom": 24}, {"order": "spins opposed in none of the Co–Co pairs at 3.24 Å, all at 3.58 Å, half at 5.44 Å and all at 5.65 Å", "energy_meV_per_magnetic_atom": 44}]}, "ground_state": {"method": "r²SCAN", "program": "dft", "energy_above_hull_meV_per_atom": 138}, "notes_on_the_results": {"notes": ["By their coarse meshes of k-points, the list's energies can be several meV off.", "Spins are opposed in half of the Co–Co pairs at 3.11 Å and in none at 3.64 Å. The pairs that N bridges at over 140° are Co–N–Co at 3.64 Å (180°), all parallel.", "This is the lowest state found from 13 collinear starts. The list's distances and energies, per Co, are from rougher runs with fewer k-points, on the structure relaxed from parallel spins. With the two compared states relaxed and with the full k-points, this state lies 6.1 meV per Co below parallel spins. The list leaves out further states, from +55 up.", "In its magnetic order, a distortion strains the crystal by up to 0.6% and shifts atoms by up to 0.03 Å, which is averaged out in the structure that is given."]}}